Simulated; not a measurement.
{"formula": "Rb2Na2CeO4", "space_group": "C2/m", "property": "band gap", "method": {"name": "HSE06, without phonons or spin–orbit coupling, but for the values that name the coupling", "program": "dft", "known_error": "In our three tests on gaps that end in an empty f level, HSE06 without spin–orbit coupling lay 0 to 1.1 eV above the measured optical gap."}, "notes": ["HSE06's band edges were sought on its k-mesh, at points where the ground state's bands lie at or near their edges, and where its own levels pointed to a narrower gap. So a place that symmetry doesn't fix is usually taken from those bands, and is only rough.", "Coordinates of k are in the reciprocal axes of the conventional cell."], "values": {"band_gap_eV": 3.7, "gap_type": "indirect", "valence_top_at": "near k = (1, 0.13, −0.5)", "conduction_bottom_at": "Γ", "least_direct_gap_eV": 3.73, "least_direct_gap_at": "Γ", "band_gap_with_spin_orbit_eV": 3.61}, "structure": {"cell": {"a": 13.012, "b": 3.7, "c": 9.13, "beta": 129.79}, "sites": [["Rb", "4i", 0.1697, 0, 0.7758], ["Na", "4i", 0.3507, 0, 0.6211], ["Ce", "2a", 0, 0, 0], ["O", "4i", 0.1985, 0, 0.2882], ["O", "4i", 0.439, 0, 0.0909]], "relaxed_in": "r²SCAN", "starting_structure": "a calculated one from the Alexandria database"}, "ground_state": {"method": "r²SCAN", "program": "dft", "energy_above_hull_meV_per_atom": 0, "band_gap_eV": 2.59, "magnetic_order": "none"}, "notes_on_the_results": {"notes": ["The gap with spin–orbit coupling is HSE06's, less the 0.09 eV that the coupling takes from the gap in r²SCAN on this structure."]}, "run_times": {"this_property": ["HSE06 single point with band energies (9 atoms, 72 k-points, bands at 5 k-points): 67 s on 16 vCPUs (AMD EPYC).", "r²SCAN+SOC single point with band energies (9 atoms, 60 k-points, with a search for the band edges over many further k-points): 6 s on 16 vCPUs (AMD EPYC).", "Together these used 19 vCPU-minutes.", "Of these, the runs added for a study of the band edges with spin–orbit coupling (methods run: r²SCAN+SOC) used 96 vCPU-seconds.", "A calculation may also rest on runs that weren't added for it."]}}